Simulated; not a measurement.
{"formula": "Mg3Zn2", "space_group": "Immm", "property": "plasma frequency and Fermi velocity", "method": {"name": "r²SCAN", "program": "The DFT code and BoltzTraP2 26.3.1", "known_error": "In our tests on 28 metals, its plasma frequencies missed the measured ones by 13% in the median and were mostly too high, most of all in the magnets Fe and FeSn, at 1.7 and 2.6 times the measured."}, "notes": ["BoltzTraP2 interpolated the bands from 1024 irreducible k-points. The sums over the Fermi surface are at 300 K, without spin–orbit coupling. The plasma frequency is Drude's, unscreened. All electrons are taken to have one mean free path λ, which isn't calculated. Correlations that make electrons heavier are left out."], "caution": "The crystal's structure or ground state is in some doubt; see the notes after the results.", "structure": {"cell": {"a": 4.451, "b": 5.516, "c": 7.767}, "sites": [["Mg", "2a", 0, 0, 0], ["Mg", "4j", 0.5, 0, 0.3061], ["Zn", "4h", 0, 0.2236, 0.5]], "relaxed_in": "r²SCAN", "starting_structure": "a calculated one from the Alexandria database"}, "values": {"plasma_frequency_eV": 6.62, "rms_fermi_velocity_1e5_m_per_s": 10.5, "resistivity_times_mean_free_path_1e-16_ohm_m2": 12.6, "lowest_plasma_frequency_eV": 5.48, "highest_plasma_frequency_eV": 7.18, "resistivity_times_mean_free_path_along_best_axis_1e-16_ohm_m2": 10.9, "resistivity_times_mean_free_path_along_worst_axis_1e-16_ohm_m2": 16.8}, "ground_state": {"method": "r²SCAN", "program": "dft", "energy_above_hull_meV_per_atom": 39, "magnetic_order": "none"}, "notes_on_the_results": {"notes": ["The plasma frequency is 7.18 eV along b, 7.07 along a and 5.48 along c, with a root mean square of 6.62. On their own k-mesh, these sums have 0.29 states per eV and atom at the Fermi level.", "The resistivity times λ is 10.9 × 10⁻¹⁶ Ω m² along a, 11.4 along b and 16.8 along c, with a harmonic mean of 12.6.", "The remaining notes are on the crystal's structure and ground state.", "Another structure of this formula, one built by analogy with a form of Ca₃Cd₂, in space group P4_2/mnm, lies 35 meV per atom below the crystal."]}, "run_times": {"this_property": ["r²SCAN single point with band energies, 4 runs (5 atoms, 576 k-points): from 11 s (bands at 132 k-points) to 19 s (bands at 320 k-points) on 4 vCPUs (AMD EPYC), summing to 63 s.", "r²SCAN single point with band energies (5 atoms, 576 k-points, bands at 1,024 k-points): 9 s on 16 vCPUs (AMD EPYC).", "BoltzTraP2, band interpolation and Boltzmann transport, 3 runs (5 atoms, 4 bands): from 10 s (132 irreducible k-points) to 11 s (356 irreducible k-points) on 4 vCPUs (Intel Xeon), summing to 31 s.", "Together these used 8.7 vCPU-minutes."]}}